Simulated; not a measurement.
{"formula": "CsCdP3O9", "space_group": "Pnma", "property": "point defect", "of": {"defect": "Li on Cd's site"}, "method": {"name": "HSE06 supercell at one k-point, with the atoms held where r²SCAN left them after a search in PBEsol, and corrected for its size", "program": "VASP 6.6.1, with our DFT code for the band gap and the permittivities, and pydefect 0.10.1 for the correction", "known_error": "Only two deep acceptors' levels were checked, which were 0.06 and 0.13 eV deeper than measured; it binds localised holes less deeply than our study in r²SCAN, by up to 2 eV in the widest gaps."}, "notes": ["Charges from +3 to −1 were calculated, in a supercell of 112 atoms whose images lie 12.2 Å apart. There, at one mean-value k-point, away from Γ, VASP relaxed 17 defect structures with PBEsol, and then, with r²SCAN, the best at each charge that the defect held. A relaxation stops, often at its first step in the second functional, once it is predicted to gain under 4 meV more in the first or 8 meV in the second, and that gain is counted. One that runs out of steps may have up to 50 meV left. The size correction (after Kumagai and Oba) uses a static permittivity of 5.2 to 6.8 by axis.", "Only the nearest neighbours are listed, so longer bonds may be left out.", "The remaining notes are on the crystal's structure and ground state.", "The gap in r²SCAN is typically 20 to 30% too narrow, by our tests."], "caution": "Some of these results are doubtful; see the notes after them.", "structure": {"cell": {"a": 9.622, "b": 7.533, "c": 12.69}, "sites": [["Cs", "4c", 0.1141, 0.25, 0.0838], ["Cd", "4c", 0.4857, 0.25, 0.7212], ["P", "4c", 0.2042, 0.25, 0.5412], ["P", "8d", 0.2479, 0.0517, 0.3506], ["O", "4c", 0.0966, 0.25, 0.6237], ["O", "4c", 0.293, 0.25, 0.3159], ["O", "4c", 0.3553, 0.25, 0.5681], ["O", "8d", 0.121, 0.049, 0.8679], ["O", "8d", 0.1431, 0.5143, 0.2744], ["O", "8d", 0.1735, 0.0852, 0.4624]], "relaxed_in": "r²SCAN", "starting_structure": "a measured one from the Crystallography Open Database"}, "values": {"host_band_gap_eV": 6.42, "stable_charges": [0, -1], "further_charges_may_be_stable": true, "transition_levels": [{"charges": "0/-1", "above_valence_band_eV": 0.73, "below_conduction_band_eV": 5.69}]}, "ground_state": {"method": "r²SCAN", "program": "our DFT code", "energy_above_hull_meV_per_atom": 0, "magnetic_order": "none"}, "notes_on_the_results": {"notes": ["VASP then ran HSE06 on two of the defect's structures and on the perfect cell, with the atoms held. Those are the states that were stable in r²SCAN or might become so, and the hybrid hasn't tested any other charge. The valence-band top is the perfect cell's highest level, moved by r²SCAN's step from its k-point to the true top, and the gap of 6.4 eV is HSE06's by our DFT code.", "As the Fermi level rises through the gap, the defect's charge goes from 0 to −1. (0/−1) lies 0.73 eV above the valence-band top and 5.69 eV below the conduction-band bottom. No positive state was found to be stable in the gap (but no starting structure put a second hole into the first one's distortion).", "Counting from the valence-band top, the study from r²SCAN's energies, in the same gap, has (0/−1) at 1.95 eV. That study's energy at a charge of 0 isn't plain r²SCAN's, whose self-interaction tends to spread a carrier. The trapped hole's energy is taken from its orbital, as calculated in the same structure without that carrier.", "At a charge of −1, it has 6 O at 2.17 to 2.32 Å, where Cd had 6 O at 2.24 to 2.31 Å. At a charge of 0, with one unpaired electron and 69% of the atoms' spin on one O, it has 5 O at 1.99 to 2.28 Å, where Cd had 6 O at 2.24 to 2.31 Å (of which 1 O is now 2.61 Å away), and lies 0.3 Å off the site.", "With self-interaction taken out, the study in r²SCAN traps a hole 1.95 eV from the valence-band top, at a charge of 0. Methods can differ by half an eV or more on such a carrier, even on one structure.", "HSE06 often makes so wide a gap too narrow, by a few tenths of an eV or, in the widest, by over 2 eV, so levels may lie further from one edge or both than is given, and one just inside the true gap may be missed."]}, "run_times": {"this_property": ["Our DFT code, r²SCAN single point (56 atoms, 12 k-points): 29 s on 4 vCPUs (AMD EPYC).", "Our DFT code, HSE06 single point with band energies (56 atoms, 8 k-points, bands at 1 k-point): 3.2 min on 32 vCPUs (AMD EPYC).", "Our DFT code, r²SCAN single point with band energies (56 atoms, 24 k-points, bands at 4 k-points): 18 s on 16 vCPUs (AMD EPYC).", "Our DFT code, r²SCAN DFPT Γ-point phonons, permittivity and Born charges with their ground state (56 atoms, 12 k-points, further k-points of its own for the field's response): 4.2 min on 16 vCPUs (AMD EPYC).", "pydefect, finite-size charge corrections, 29 runs: 2 to 4 s each on 4 vCPUs, summing to 71 s.", "Its runs, timed or not, include those on the perfect crystal, and the semilocal search for the defect's structures."]}}